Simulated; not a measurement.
{"formula": "HoIrIn", "space_group": "P-62m", "property": "surface energy and work function", "of": {"face": "(0 0 0 1)", "terminations": ["Ir2In3, with Ho3Ir at 1.97 Å beneath it as cut", "Ho3Ir, with Ir2In3 at 1.97 Å beneath it as cut"]}, "method": {"name": "r²SCAN on a slab", "program": "our DFT code", "known_error": "In our r²SCAN tests, work functions were 0.2 eV too low on average and up to 0.7 (37 faces of 16 crystals), and five elements' mean surface energies within 21% of measurement; compounds' are untested."}, "notes": ["The surface stress is rough: in our test on one face of a metal, it went from 0.8 to 1.9 N/m with the mesh and the thickness.", "The cut breaks 18.8 Ho–In (3.19 to 3.29 Å), 12.5 Ho–Ir (2.99 Å) and 6.3 Ir–In (2.74 Å) bonds per nm², for the two new faces together.", "The slab's two sides differ, so its energy and stress are their means, and any pair of numbers is in the order of the terminations.", "The slab is bare and stoichiometric. A learned potential (PET-OMat) chose its cut and starting positions, from which r²SCAN relaxed it, with its middle held. A reconstruction may have been missed, and no other thickness was tried.", "The values leave out spin–orbit coupling.", "The remaining notes are on the crystal's structure and ground state.", "Ho is calculated as trivalent, with its 4f electrons held in the core, so their moment and levels are left out. Its PAW file is pslibrary's, regenerated with an added f projector that was set by agreement with VASP.", "The ground state's values with spin–orbit coupling are our DFT code's without it, plus the changes that VASP finds in r²SCAN, since our DFT code can't add it with our PAW files that hold 4f electrons in the core."], "values": {"mean_surface_energy_J_per_m2": 1.42, "work_function_eV": [4.21, 3.33], "mean_tensile_surface_stress_averaged_over_directions_N_per_m": 0.8, "outer_atoms_move_out_from_slab_middle_A": [{"Ir": -0.32, "In": 0.04}, {"Ho": -0.13, "Ir": -0.05}]}, "structure": {"cell": {"a": 7.432, "c": 3.932}, "sites": [["Ho", "3f", 0.4057, 0, 0], ["Ir", "1a", 0, 0, 0], ["Ir", "2d", "1/3", "2/3", 0.5], ["In", "3g", 0.7432, 0, 0.5]], "relaxed_in": "r²SCAN", "starting_structure": "a calculated one from the Materials Project", "slab": {"atoms": 27, "thickness_A": 11.8, "surface_cell": {"a": 7.43, "b": 7.43, "gamma": 120.0}}}, "ground_state": {"method": "r²SCAN", "program": "our DFT code", "energy_above_hull_meV_per_atom": 0, "magnetic_order_without_4f_moments": "none"}, "run_times": {"this_property": ["The learned potential PET-OMat, first guess at the structure, which DFT may not use (9 atoms): 7 s on 4 vCPUs (AMD EPYC).", "The learned potential PET-OMat, screening and relaxations of candidate slabs, 3 runs (at most 112 atoms): from 30 s (1 face) to 4.0 min (11 faces) on 16 vCPUs (AMD EPYC), summing to 5.5 min.", "Our DFT code, r²SCAN relaxation in a fixed cell, 3 runs (cell with vacuum, 5 steps): from 30 s (18 atoms, 50 k-points) to 73 s (36 atoms, 25 k-points) on 16 vCPUs (AMD EPYC), summing to 2.2 min.", "Our DFT code, r²SCAN single point, 3 runs (cell with vacuum): from 35 s (27 atoms, 64 k-points) to 67 s (36 atoms, 49 k-points) on 16 vCPUs (AMD EPYC), summing to 2.4 min.", "Our DFT code, r²SCAN single point, 3 runs (9 atoms): from 37 s (1,088 k-points) to 2.3 min (1,232 k-points) on 4 vCPUs (AMD EPYC), summing to 5.3 min.", "Together these used 3.1 vCPU-hours.", "These runs were for 3 cuts of its faces together."]}}